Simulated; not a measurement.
{"material": "amorphous SiO₂/largely crystalline HfO₂ with an oxide layer of 75% Ti and 25% Pr", "family": "dipole layers between amorphous silica and largely crystalline hafnia", "design": {"dopant": "Ti", "codopant": "Pr", "share": 25}, "added_cations_1e14_per_cm2": {"Pr": 1.81, "Ti": 5.44}, "method": "Learned potentials made this structure. NEP89 quenched the two films, and PET-MAD relaxed them, and then, with every mass set to 25 u, melted the middle of the stack at 5000 K, held it at 3200 K for 4.5 ps, cooled it to 1400 K in 9 ps and then to 100 K, and relaxed it. r²SCAN in our DFT code at 500 eV (PAW, Γ point, dipole correction) then relaxed it for up to 12 steps, towards 0.12 eV/Å. Atoms tagged 0 stayed where the potentials put them, and those tagged 2 moved as one body. The undoped stacks' and crystalline oxides' values were calculated beforehand in our DFT code, with the same PAW files. A threshold shift is the vacuum step of a blank, which is the same stack with a layer of HfO₂, less this stack's. The learned potential is poor for open 4f shells, so it melted La in place of Pr, and only the DFT relaxation tells the two apart. There Pr is trivalent, with its 4f electrons held in the core, so their levels are left out of the gap.", "check_against_measurements": "This method missed its check: for six elements, differences between mean shifts were 0.32 V off, where 0.25 was allowed and predicting no change gives 0.44. That supports a large change's direction, and not its size. The other quantities are unchecked. No measured shift was compared for Pr. Measured with Ti alone, in other stacks: about +0.25 V for 1 nm of its oxide (Maeng et al., Applied Physics Letters 96, 082905, 2010).", "limits": "There is no silicon channel, gate metal or fixed charge, and the layer was put at the interface by hand. The potentials have no explicit long-range electrostatics. PET-MAD's energies favour large dipoles more than r²SCAN's do, so it probably exaggerates differences between layers. The slab's free faces can set its gap. The melt's height is fixed by an assumed volume for each oxide, which the added thickness mostly repeats.", "note": "This is one small glass. Its step scatters from glass to glass by 0.6 to 1.2 V, depending on the layer, so only the mean of many is a prediction. A state's shares are as our DFT code divides it among the atoms, and another division would give other shares.", "caution": "Some of these results are doubtful; see the notes after them.", "zero_of_the_shifts": "The blank only adds HfO₂ to HfO₂, which should shift nothing, yet its vacuum step lies 0.26 ± 0.05 V from that of the stack with no layer, for an unknown cause. So the zero of these shifts is unsure by about that much, and those from the blank were mostly more negative than the measured ones. This layer's mean shift is negative from the blank and positive from the stack with no layer, so the calculation doesn't show which way it moves a threshold.", "threshold_shift_of_all_cells_V": {"mean": -0.144, "standard_error": 0.068, "cells": 127, "mean_from_the_stack_with_no_layer": 0.122}, "r2SCAN": {"vacuum_step_hafnia_less_silica_eV": -1.506, "slab_gap_eV": 3.492, "highest_filled_state_shares": {"Si": 0.0, "O": 0.96, "Hf": 0.04, "Ti": 0.0, "Pr": 0.0}, "lowest_empty_state_shares": {"Si": 0.0, "O": 0.22, "Hf": 0.05, "Ti": 0.73, "Pr": 0.0}, "threshold_shift_V": -0.407, "largest_force_left_eV_per_angstrom": 0.082, "dopants": {"Pr": {"effective_coordination_number": 7.63, "oxygen_bond_angstrom": 2.527, "share_of_its_oxygens_on_Si": 0.31, "share_of_its_oxygens_on_Hf": 0.69}, "Ti": {"effective_coordination_number": 4.62, "oxygen_bond_angstrom": 1.874, "share_of_its_oxygens_on_Si": 0.44, "share_of_its_oxygens_on_Hf": 0.56}}, "Si_O_Si_bridges": 41, "oxygens_on_one_Si": 14, "O_O_bonds": 0}, "structure_from_the_learned_potentials": {"cell_angstrom": [10.5, 10.5, 29.0], "elements": "Si Si O O O O Si Si O Si Si Si O O Si O O O O O Si Si Si O Si Si O O Si Si O Si O O O O O Si Si O O O O O O O O O O O Si O Si O O O Si O O O Si O O O O O O O O Si Si O O O O O O O O Hf Hf O Hf Hf O O Hf O O Hf Hf O O O Hf O O O O O O O Hf O O Hf Hf Hf Hf O O Hf Hf O O O Hf Hf O O O O O O Hf O O Hf Hf O O O O Hf O O Hf O O O Hf O Hf O O O O O O Ti Ti O O O O Ti O Ti O Ti O Pr Pr Ti O O O", "tags": "01010001011101111101010101100000111011110001101110110101101000011001101012222211222222211221121212121111111222211221222111212212121221111122111111111111111111111111111", "positions_angstrom": [[0.085, 1.847, 6.292], [1.079, 8.191, 9.348], [5.733, 1.923, 8.955], [0.552, 4.214, 12.09], [9.48, 2.924, 5.661], [9.494, 8.159, 6.232], [8.336, 3.964, 6.288], [7.948, 9.102, 14.564], [6.788, 7.422, 6.002], [5.726, 5.143, 14.059], [6.909, 0.938, 9.502], [3.532, 2.648, 11.364], [6.843, 3.628, 5.713], [1.419, 9.089, 10.651], [5.375, 9.166, 10.302], [5.381, 3.55, 14.109], [4.413, 6.045, 14.093], [8.018, 10.441, 15.461], [8.656, 5.58, 6.184], [8.37, 9.572, 13.044], [0.212, 9.227, 6.583], [9.771, 3.256, 11.851], [4.4, 2.756, 8.56], [8.461, 4.127, 12.192], [8.275, 7.118, 6.664], [8.807, 7.432, 9.771], [7.342, 0.675, 11.1], [4.267, 8.167, 5.221], [3.259, 9.254, 5.971], [3.869, 7.798, 8.339], [1.657, 8.867, 5.86], [5.261, 3.991, 5.974], [10.118, 5.8, 16.006], [8.214, 6.401, 10.878], [2.268, 6.322, 12.362], [4.216, 2.88, 5.349], [4.116, 10.017, 10.824], [5.572, 2.031, 13.475], [9.951, 6.878, 14.784], [9.17, 6.354, 13.442], [1.594, 2.156, 5.743], [10.28, 0.24, 6.096], [2.362, 7.375, 8.767], [4.823, 7.826, 9.628], [9.752, 1.99, 12.835], [8.092, 7.309, 8.284], [8.306, 1.406, 8.887], [3.751, 3.314, 9.908], [6.622, 5.67, 12.834], [3.715, 9.208, 7.542], [8.156, 5.693, 12.335], [8.668, 8.924, 10.434], [5.203, 6.975, 5.9], [4.924, 2.036, 11.989], [8.313, 3.641, 7.868], [4.8, 9.371, 16.343], [7.728, 9.646, 11.553], [0.012, 2.103, 7.894], [10.394, 7.118, 9.635], [4.516, 6.73, 7.34], [3.172, 1.799, 6.02], [5.078, 5.465, 5.274], [3.427, 1.845, 7.631], [3.126, 3.815, 12.379], [9.789, 3.127, 10.225], [3.462, 0.288, 5.464], [4.916, 3.97, 7.586], [2.343, 1.57, 11.204], [6.26, 9.963, 9.176], [9.313, 2.744, 8.762], [1.89, 4.77, 12.711], [0.502, 9.185, 8.202], [0.163, 1.192, 17.842], [4.199, 4.362, 21.966], [1.723, 2.607, 23.724], [4.532, 6.112, 23.778], [9.782, 2.605, 23.779], [1.723, 6.109, 23.725], [3.703, 8.271, 14.444], [1.524, 4.774, 16.366], [3.089, 9.609, 22.251], [6.972, 9.61, 23.723], [5.677, 7.858, 23.353], [0.425, 4.354, 23.354], [4.199, 0.86, 21.967], [1.671, 7.86, 21.766], [0.424, 7.855, 23.352], [5.497, 7.182, 17.658], [8.052, 7.644, 18.038], [0.428, 0.855, 23.354], [8.34, 9.608, 22.251], [0.034, 0.66, 15.178], [0.116, 4.319, 17.98], [9.452, 0.856, 21.966], [3.961, 6.05, 18.375], [6.922, 7.855, 21.766], [1.793, 2.868, 15.924], [1.723, 9.607, 23.724], [2.808, 9.764, 20.09], [6.973, 6.11, 23.726], [7.962, 4.267, 18.064], [3.019, 7.985, 18.325], [6.644, 4.387, 19.697], [7.128, 1.805, 13.804], [5.52, 9.537, 19.284], [1.423, 7.934, 19.595], [1.377, 4.362, 19.732], [3.088, 6.111, 22.251], [5.674, 0.858, 23.354], [4.531, 9.608, 23.778], [6.969, 2.607, 23.723], [3.903, 9.862, 18.087], [9.407, 6.116, 18.309], [9.782, 6.106, 23.776], [1.672, 4.358, 21.768], [2.776, 6.058, 20.078], [8.338, 2.605, 22.252], [8.339, 6.106, 22.251], [4.529, 2.612, 23.779], [7.916, 9.612, 20.035], [2.822, 2.686, 20.172], [3.089, 6.123, 16.365], [9.449, 4.354, 21.967], [8.052, 2.649, 20.125], [3.089, 2.61, 22.251], [6.921, 0.857, 21.767], [0.23, 2.622, 19.938], [5.674, 4.359, 23.355], [9.286, 2.674, 18.465], [6.919, 4.36, 21.768], [0.245, 6.085, 19.872], [1.672, 0.86, 21.766], [9.45, 7.857, 21.964], [6.701, 7.788, 19.508], [8.066, 6.038, 20.038], [2.762, 1.15, 18.219], [6.682, 0.793, 19.611], [2.457, 10.295, 16.176], [4.2, 7.86, 21.964], [9.782, 9.606, 23.778], [1.391, 0.86, 19.708], [2.683, 4.284, 18.148], [5.205, 7.393, 15.674], [5.478, 2.591, 20.07], [2.605, 10.227, 13.307], [5.183, 4.127, 18.099], [6.324, 8.813, 11.569], [6.35, 5.433, 15.532], [0.211, 7.631, 17.942], [8.932, 1.453, 14.479], [4.141, 2.634, 18.775], [7.93, 1.17, 18.067], [1.791, 4.966, 14.337], [0.314, 9.668, 19.559], [9.106, 8.182, 15.297], [2.49, 10.285, 11.533], [6.614, 8.24, 14.612], [2.581, 6.836, 14.093], [0.925, 7.481, 14.486], [1.266, 1.225, 16.321], [5.494, 6.082, 19.868], [9.305, 9.574, 17.598], [6.6, 2.979, 16.321], [3.668, 10.094, 14.842], [8.813, 2.646, 15.819], [4.747, 1.081, 14.502], [5.218, 1.299, 17.974]]}, "structure_after_r2SCAN": {"cell_angstrom": [10.5, 10.5, 29.0], "elements": "Si Si O O O O Si Si O Si Si Si O O Si O O O O O Si Si Si O Si Si O O Si Si O Si O O O O O Si Si O O O O O O O O O O O Si O Si O O O Si O O O Si O O O O O O O O Si Si O O O O O O O O Hf Hf O Hf Hf O O Hf O O Hf Hf O O O Hf O O O O O O O Hf O O Hf Hf Hf Hf O O Hf Hf O O O Hf Hf O O O O O O Hf O O Hf Hf O O O O Hf O O Hf O O O Hf O Hf O O O O O O Ti Ti O O O O Ti O Ti O Ti O Pr Pr Ti O O O", "tags": "01010001011101111101010101100000111011110001101110110101101000011001101012222211222222211221121212121111111222211221222111212212121221111122111111111111111111111111111", "positions_angstrom": [[0.085, 1.847, 6.292], [1.088, 8.207, 9.351], [5.733, 1.923, 8.955], [0.344, 4.512, 11.982], [9.48, 2.924, 5.661], [9.494, 8.159, 6.232], [8.336, 3.964, 6.288], [7.71, 9.435, 14.477], [6.788, 7.422, 6.002], [5.46, 5.452, 13.956], [6.918, 0.954, 9.445], [3.375, 2.85, 11.275], [6.843, 3.628, 5.713], [1.453, 9.162, 10.609], [5.353, 9.237, 10.272], [5.057, 3.869, 14.062], [4.171, 6.383, 13.978], [7.687, 10.788, 15.352], [8.656, 5.58, 6.184], [8.286, 9.798, 12.998], [0.212, 9.227, 6.583], [9.61, 3.484, 11.838], [4.4, 2.756, 8.56], [8.287, 4.343, 12.148], [8.275, 7.118, 6.664], [8.789, 7.528, 9.753], [7.294, 0.778, 11.051], [4.267, 8.167, 5.221], [3.259, 9.254, 5.971], [3.869, 7.798, 8.339], [1.657, 8.867, 5.86], [5.261, 3.991, 5.974], [9.814, 6.162, 15.851], [8.06, 6.543, 10.799], [2.091, 6.586, 12.251], [4.216, 2.88, 5.349], [4.131, 10.16, 10.784], [5.361, 2.355, 13.444], [9.665, 7.25, 14.65], [8.85, 6.673, 13.362], [1.594, 2.156, 5.743], [10.28, 0.24, 6.096], [2.362, 7.375, 8.767], [4.786, 7.879, 9.65], [9.618, 2.303, 12.927], [8.092, 7.309, 8.284], [8.323, 1.386, 8.828], [3.728, 3.449, 9.828], [6.375, 5.861, 12.71], [3.715, 9.208, 7.542], [7.924, 5.899, 12.262], [8.675, 9.03, 10.411], [5.203, 6.975, 5.9], [4.75, 2.273, 11.96], [8.313, 3.641, 7.868], [4.487, 9.713, 16.252], [7.7, 9.758, 11.494], [0.012, 2.103, 7.894], [10.376, 7.176, 9.69], [4.516, 6.73, 7.34], [3.172, 1.799, 6.02], [5.078, 5.465, 5.274], [3.427, 1.845, 7.631], [2.895, 4.036, 12.237], [9.675, 3.157, 10.247], [3.462, 0.288, 5.464], [4.916, 3.97, 7.586], [2.234, 1.735, 11.027], [6.276, 9.972, 9.134], [9.313, 2.744, 8.762], [1.701, 5.044, 12.585], [0.502, 9.185, 8.202], [-0.29, 1.594, 17.756], [3.675, 4.831, 21.794], [1.198, 3.076, 23.552], [4.007, 6.581, 23.605], [9.257, 3.074, 23.606], [1.198, 6.578, 23.552], [3.427, 8.592, 14.353], [1.138, 5.138, 16.205], [2.564, 10.078, 22.078], [6.447, 10.079, 23.55], [5.152, 8.327, 23.18], [-0.099, 4.823, 23.181], [3.675, 1.329, 21.795], [1.147, 8.328, 21.593], [-0.1, 8.324, 23.18], [5.09, 7.548, 17.528], [7.594, 8.091, 17.884], [-0.097, 1.324, 23.181], [7.815, 10.077, 22.078], [-0.32, 0.892, 15.23], [-0.328, 4.75, 17.834], [8.927, 1.325, 21.794], [3.494, 6.497, 18.223], [6.397, 8.324, 21.593], [1.348, 3.212, 15.816], [1.198, 10.076, 23.552], [2.33, 10.218, 19.901], [6.449, 6.579, 23.553], [7.514, 4.719, 17.899], [2.575, 8.411, 18.156], [6.178, 4.843, 19.522], [6.926, 2.237, 13.776], [5.051, 9.968, 19.124], [0.95, 8.371, 19.422], [0.891, 4.802, 19.565], [2.564, 6.58, 22.079], [5.15, 1.327, 23.181], [4.006, 10.077, 23.605], [6.445, 3.076, 23.55], [3.445, 10.286, 17.925], [8.956, 6.565, 18.143], [9.258, 6.575, 23.603], [1.147, 4.827, 21.595], [2.272, 6.514, 19.902], [7.814, 3.074, 22.08], [7.814, 6.575, 22.078], [4.004, 3.08, 23.607], [7.438, 10.082, 19.852], [2.325, 3.134, 19.994], [2.68, 6.516, 16.184], [8.925, 4.823, 21.795], [7.552, 3.11, 19.94], [2.564, 3.079, 22.078], [6.397, 1.326, 21.594], [-0.263, 3.078, 19.794], [5.149, 4.828, 23.182], [8.842, 3.113, 18.279], [6.395, 4.828, 21.596], [-0.255, 6.53, 19.717], [1.147, 1.329, 21.594], [8.926, 8.326, 21.791], [6.221, 8.219, 19.338], [7.567, 6.492, 19.865], [2.258, 1.58, 18.046], [6.196, 1.238, 19.443], [2.186, 10.685, 16.047], [3.676, 8.329, 21.792], [9.257, 10.074, 23.605], [0.891, 1.301, 19.553], [2.244, 4.72, 17.994], [4.946, 7.753, 15.539], [4.974, 3.045, 19.915], [2.457, 10.549, 13.17], [4.745, 4.552, 17.923], [6.314, 8.902, 11.534], [6.091, 5.771, 15.419], [-0.237, 8.08, 17.781], [8.686, 1.826, 14.512], [3.67, 3.088, 18.618], [7.426, 1.626, 17.899], [1.571, 5.241, 14.204], [-0.166, 10.095, 19.44], [8.834, 8.523, 15.251], [2.462, 10.461, 11.394], [6.352, 8.605, 14.488], [2.324, 7.149, 13.995], [0.64, 7.798, 14.288], [0.935, 1.574, 16.303], [4.987, 6.518, 19.734], [8.84, 10.025, 17.5], [6.213, 3.37, 16.247], [3.429, 10.433, 14.752], [8.53, 3.005, 15.875], [4.572, 1.394, 14.481], [4.727, 1.728, 17.823]]}, "notes_on_the_results": {"known_limit": "Where our DFT code holds a lanthanide's 4f shell in the core, it uses pslibrary's PAW files with an added f projector. That projector was set by agreement with VASP, so a repeat in VASP isn't wholly independent. "}, "run_times": ["melt and quench of 2 cells with the learned potential PET-MAD, 64 runs (167 atoms): 2,218 to 6,392 s each on 4 vCPUs (AMD EPYC, Intel Xeon).", "r²SCAN relaxation in our DFT code, 128 runs (167 atoms): 130 to 1,013 s each on 16 vCPUs (AMD EPYC, Intel Xeon).", "HSE06 single point in our DFT code, 4 runs (167 atoms): 500 to 757 s each on 16 vCPUs (AMD EPYC)."]}